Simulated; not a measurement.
{"formula": "EuNi9Si2", "space_group": "I4_1/amd", "property": "plasma frequency and Fermi velocity", "method": {"name": "r²SCAN", "program": "The DFT code and BoltzTraP2 26.3.1", "known_error": "In our tests on 28 metals, its plasma frequencies missed the measured ones by 13% in the median and were mostly too high, most of all in the magnets Fe and FeSn, at 1.7 and 2.6 times the measured."}, "notes": ["BoltzTraP2 interpolated the bands from 468 irreducible k-points. The sums over the Fermi surface are at 300 K, without spin–orbit coupling. The plasma frequency is Drude's, unscreened. All electrons are taken to have one mean free path λ, which isn't calculated. Correlations that make electrons heavier are left out.", "These are the figures of the magnetic order that is given, and can change much with that order.", "The remaining notes are on the crystal's structure and ground state.", "r²SCAN puts Eu's filled 4f levels too high, which narrows the gap of a compound of divalent Eu or closes it, and its volume can be 5% too small. It also binds trivalent Eu too weakly, by about 0.6 eV for each Eu atom beyond its usual error, in our test against measurement.", "r²SCAN can choose the wrong magnetic order in a metal."], "caution": "The crystal's structure or ground state is in some doubt; see the notes after the results.", "values": {"plasma_frequency_eV": 2.68, "rms_fermi_velocity_1e5_m_per_s": 1.69, "resistivity_times_mean_free_path_1e-16_ohm_m2": 14.8, "lowest_plasma_frequency_eV": 2.36, "highest_plasma_frequency_eV": 3.24, "resistivity_times_mean_free_path_along_best_axis_1e-16_ohm_m2": 12.1, "resistivity_times_mean_free_path_along_worst_axis_1e-16_ohm_m2": 16.7, "spin_polarisation_of_current_percent": -25}, "structure": {"origin_choice": 2, "cell": {"a": 9.721, "c": 6.156}, "sites": [["Eu", "4a", 0, 0.75, 0.125], ["Ni", "4b", 0, 0.25, 0.375], ["Ni", "32i", 0.1248, 0.0465, 0.1883], ["Si", "8d", 0, 0, 0.5]], "relaxed_in": "r²SCAN", "starting_structure": "a calculated one from the Materials Project"}, "ground_state": {"method": "r²SCAN", "program": "dft", "energy_above_hull_meV_per_atom": 0, "magnetic_order": "ferromagnetic", "kind_of_order_is_decided_in_this_method": false}, "notes_on_the_results": {"notes": ["The plasma frequency is 2.36 eV in the ab plane and 3.24 along c, with a root mean square of 2.68.", "The resistivity times λ is 16.7 × 10⁻¹⁶ Ω m² in the ab plane and 12.1 along c, with a harmonic mean of 14.8.", "The mean plasma frequency is 1.64 eV for the majority spin and 2.12 eV for the minority spin, which add in squares. In these sums the two spins have 0.94 and 0.22 states per eV and atom, with root-mean-square velocities of 1.15 and 3.06 × 10⁵ m/s. With one relaxation time, the current's spin polarisation is 25%, in favour of the minority spin.", "The remaining notes are on the crystal's structure and ground state.", "The magnetic order is undecided, since the lowest states are too close to rank with confidence."]}, "run_times": {"this_property": ["r²SCAN single point with band energies, 12 runs (24 atoms, 320 k-points, spin-polarised): from 28 s (bands at 36 k-points) to 3.2 min (bands at 160 k-points) on 16 vCPUs, summing to 17 min.", "BoltzTraP2, band interpolation and Boltzmann transport, 4 runs (24 atoms, 41 bands): from 8 s (36 irreducible k-points) to 17 s (468 irreducible k-points) on 4 vCPUs (AMD EPYC), summing to 44 s.", "Together these used 4.7 vCPU-hours."]}}